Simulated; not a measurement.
{"material": "La(001) on Mo₂C(101) (ζ-Fe₂N structure)", "family": "metal films on ceramics with which they would react", "design": {"metal": "La(001)", "substrate": "Mo2C(101)"}, "interface": "La(001) on Mo₂C(101) (ζ-Fe₂N structure)", "metal_structure": "fcc", "model": "A clean film on a clean face, at 0 K. It is strained to a common cell with at least six of its atoms to a layer, and never to a smaller one or a multiple of that, even where the two lattices match, so it usually meets the face at many different sites. The work of adhesion is the work to part them, or twice the metal's surface energy if that is less. The contact angle follows from it by the Young–Dupré equation.", "method": "r²SCAN+rVV10 with PAW, in the DFT code. The learned potential PET-MAD searched for the face's reconstruction and the film's placing, and DFT relaxed the lowest that it found, with the ceramic's lower half held and the film's outer layers rigid. There is no dipole correction. The search had left different reconstructions on the slab's top and its underside, and the film was laid on each. The first is the top's, and the second is the underside's, copied to the top. The work is counted from the more stable interface, which is the second, to the lower of the two bare slabs and of the two free films. The structures, the distances and the work before the sides relax are that interface's. The ceramic's surface energy is that of a slab with the lower of those two reconstructions on both sides, by r²SCAN+rVV10, with its own PAW datasets and a smooth cutoff centred on 450 eV. The metal's surface energy is for the film's own strain, by r²SCAN+rVV10, with its own PAW datasets and a smooth cutoff centred on 300 eV. The crystal was strained in the plane as the film is, and its planes' spacing was relaxed. A slab of eight such planes, with one cell in the plane and so no room to reconstruct, was relaxed, and counted from that crystal. With no strain that method gives 0.85 J/m², against 0.84 at 450 eV in the DFT code. Each material's crystal and the ceramic's surface energy were calculated once beforehand, and aren't among this design's timed runs. The crystals are from the DFT code.", "check_against_measurements": {"summary": "This method failed its check. On 45 pairs that would react, changes in the work of adhesion were 1.3 J/m² from those of liquid drops, mostly read at second hand, where 0.45 was allowed and predicting none gives 0.94. Under half of the large changes had the right sign. The drops' works were divided by 0.78, for temperature. A real drop lies on the products of its reaction, while this film lies on the unreacted crystal. The angle was not scored, and the height and any barrier are unchecked.", "properties": {}}, "caution": "Some of these results are doubtful; see the notes after them.", "work_of_adhesion_J_per_m2": 1.78, "work_to_part_J_per_m2": 3.22, "work_to_part_before_sides_relax_J_per_m2": 3.6, "work_to_part_by_PET_MAD_J_per_m2": 2.7, "given_back_as_sides_relax_J_per_m2": {"film": 0.26, "ceramic": 0.13}, "contact_angle_degrees": 0, "metal_surface_energy_J_per_m2": 0.89, "ceramic_surface_energy_mean_of_both_faces_J_per_m2": 3.02, "first_layer_above_highest_ceramic_atom_angstrom": 2.08, "first_layer_to_nearest_ceramic_atom": {"La–Mo": {"least_angstrom": 2.93, "mean_angstrom": 3.11, "film_atoms": 10, "film_atoms_near_the_least": 10, "near_means_within_angstrom": 0.35}, "La–C": {"least_angstrom": 2.42, "mean_angstrom": 2.6, "film_atoms": 10, "film_atoms_near_the_least": 10, "near_means_within_angstrom": 0.35}}, "in_the_top_angstrom_of_a_cell_of_the_bare_face": "4 Mo and 3 C, for the reconstruction under the film", "area_angstrom2": 127.2, "film_principal_strains": [-0.0202, -0.051], "angle_as_laid_between_film_shortest_in_plane_bond_and_face_shortest_repeat_degrees": 0.0, "k_mesh": [4, 2, 1], "crystals": ["Mo₂C is indexed in Pbcn, with a = 4.718 Å, b = 6.040 Å, c = 5.197 Å, as DFT relaxed it. It started from the Materials Project's entry mp-1552, which PET-MAD relaxed first."], "structure_relaxed_by_PET_MAD": {"cell_angstrom": [[-7.02, 0.0, 0.0], [0.0, -18.12, 0.0], [0.0, 0.0, 30.727]], "elements": ["Mo", "Mo", "Mo", "Mo", "Mo", "Mo", "C", "C", "C", "C", "C", "C", "Mo", "Mo", "Mo", "Mo", "Mo", "Mo", "Mo", "Mo", "Mo", "Mo", "Mo", "Mo", "C", "C", "C", "C", "C", "C", "Mo", "Mo", "Mo", "Mo", "Mo", "Mo", "Mo", "Mo", "Mo", "Mo", "Mo", "Mo", "C", "C", "C", "C", "C", "C", "Mo", "Mo", "Mo", "Mo", "Mo", "Mo", "Mo", "Mo", "Mo", "Mo", "Mo", "Mo", "C", "C", "C", "C", "C", "C", "Mo", "Mo", "Mo", "Mo", "Mo", "Mo", "Mo", "Mo", "Mo", "Mo", "Mo", "Mo", "C", "C", "C", "C", "C", "C", "Mo", "Mo", "Mo", "Mo", "Mo", "Mo", "Mo", "Mo", "Mo", "Mo", "Mo", "Mo", "C", "C", "C", "C", "C", "C", "Mo", "Mo", "Mo", "Mo", "Mo", "Mo", "La", "La", "La", "La", "La", "La", "La", "La", "La", "La", "La", "La", "La", "La", "La", "La", "La", "La", "La", "La", "La", "La", "La", "La", "La", "La", "La", "La", "La", "La", "La", "La", "La", "La", "La", "La", "La", "La", "La", "La"], "positions_angstrom": [[-6.094, -8.302, 5.5], [-6.094, -2.262, 5.5], [-6.094, -14.342, 5.5], [-6.236, -11.321, 5.655], [-6.236, -5.281, 5.655], [-6.236, -17.361, 5.655], [-1.283, -11.378, 5.688], [-1.283, -5.338, 5.688], [-1.283, -17.418, 5.688], [-4.729, -9.807, 5.515], [-4.729, -3.767, 5.515], [-4.729, -15.847, 5.515], [-3.352, -11.323, 6.053], [-3.352, -5.283, 6.053], [-3.352, -17.363, 6.053], [-3.399, -8.304, 6.266], [-3.399, -2.264, 6.266], [-3.399, -14.344, 6.266], [-1.224, -9.769, 7.119], [-1.224, -3.729, 7.119], [-1.224, -15.809, 7.119], [-1.192, -6.74, 7.238], [-1.192, -0.7, 7.238], [-1.192, -12.78, 7.238], [-4.725, -6.781, 5.513], [-4.725, -0.741, 5.513], [-4.725, -12.821, 5.513], [-6.771, -8.296, 7.381], [-6.771, -2.256, 7.381], [-6.771, -14.335, 7.381], [-5.303, -6.77, 7.677], [-5.303, -0.73, 7.677], [-5.303, -12.81, 7.677], [-5.309, -9.838, 7.677], [-5.309, -3.798, 7.677], [-5.309, -15.878, 7.677], [-3.107, -8.266, 8.815], [-3.107, -2.226, 8.815], [-3.107, -14.306, 8.815], [-3.076, -11.364, 8.804], [-3.076, -5.324, 8.804], [-3.076, -17.404, 8.804], [-5.149, -11.341, 9.147], [-5.149, -5.301, 9.147], [-5.149, -17.381, 9.147], [-1.639, -9.799, 9.147], [-1.639, -3.759, 9.147], [-1.639, -15.839, 9.147], [-0.207, -11.344, 9.407], [-0.207, -5.304, 9.407], [-0.207, -17.384, 9.407], [-0.174, -8.324, 9.443], [-0.174, -2.284, 9.443], [-0.174, -14.364, 9.443], [-4.982, -9.788, 10.597], [-4.997, -3.742, 10.554], [-4.987, -15.813, 10.556], [-4.977, -6.763, 10.625], [-4.978, -0.719, 10.607], [-4.978, -12.79, 10.626], [-0.061, -6.8, 10.874], [-0.063, -0.739, 10.86], [-0.06, -12.823, 10.876], [-3.548, -8.301, 10.933], [-3.55, -2.265, 10.893], [-3.545, -14.328, 10.906], [-2.146, -6.765, 11.203], [-2.154, -0.716, 11.18], [-2.142, -12.793, 11.208], [-2.113, -9.828, 11.209], [-2.117, -3.798, 11.171], [-2.111, -15.857, 11.198], [-6.946, -8.316, 12.329], [-6.926, -2.261, 12.27], [-6.922, -14.337, 12.32], [-6.917, -11.324, 12.348], [-6.914, -5.296, 12.321], [-6.945, -17.334, 12.297], [-0.446, -11.323, 14.463], [-0.46, -5.248, 14.447], [-0.459, -17.395, 14.543], [-5.45, -9.812, 12.651], [-5.47, -3.782, 12.6], [-5.451, -15.85, 12.599], [-4.004, -11.348, 12.902], [-4.028, -5.298, 12.851], [-3.989, -17.377, 12.834], [-3.977, -8.309, 12.987], [-3.966, -2.324, 12.924], [-3.984, -14.36, 12.937], [-1.81, -9.772, 13.989], [-1.778, -3.712, 13.877], [-1.809, -15.885, 13.914], [-1.83, -6.755, 14.085], [-1.828, -0.74, 13.957], [-1.799, -12.858, 14.082], [-3.858, -6.657, 14.437], [-3.844, -0.776, 14.336], [-3.851, -12.825, 14.425], [-0.417, -8.267, 14.44], [-0.426, -2.21, 14.415], [-0.419, -14.381, 14.441], [-5.932, -6.752, 14.482], [-5.9, -0.735, 14.353], [-5.934, -12.863, 14.48], [-6.047, -9.812, 14.598], [-6.067, -3.741, 14.54], [-6.014, -15.911, 14.527], [-3.672, -29.294, 16.387], [-4.086, -26.124, 16.6], [-3.63, -22.514, 16.119], [-3.881, -17.903, 16.576], [-3.832, -32.59, 16.417], [-7.374, -29.821, 17.096], [-7.865, -26.322, 17.022], [-7.184, -23.162, 17.092], [-7.606, -19.405, 16.844], [-7.604, -33.417, 16.966], [-5.386, -31.907, 19.734], [-5.816, -28.354, 19.634], [-5.965, -24.63, 19.841], [-5.297, -20.883, 19.423], [-6.05, -17.445, 19.792], [-1.85, -31.032, 19.625], [-2.119, -27.422, 19.725], [-2.741, -23.78, 19.576], [-1.899, -20.269, 19.676], [-2.552, -16.586, 19.749], [-3.959, -29.675, 22.612], [-3.959, -26.051, 22.612], [-3.959, -22.427, 22.612], [-3.959, -18.803, 22.612], [-3.959, -33.299, 22.612], [-7.469, -29.675, 22.612], [-7.469, -26.051, 22.612], [-7.469, -22.427, 22.612], [-7.469, -18.803, 22.612], [-7.469, -33.299, 22.612], [-5.714, -31.487, 25.227], [-5.714, -27.863, 25.227], [-5.714, -24.239, 25.227], [-5.714, -20.615, 25.227], [-5.714, -16.991, 25.227], [-2.204, -31.487, 25.227], [-2.204, -27.863, 25.227], [-2.204, -24.239, 25.227], [-2.204, -20.615, 25.227], [-2.204, -16.991, 25.227]]}, "structure_relaxed_by_DFT": {"cell_angstrom": [[-7.02, 0.0, 0.0], [0.0, -18.12, 0.0], [0.0, 0.0, 30.727]], "elements": ["Mo", "Mo", "Mo", "Mo", "Mo", "Mo", "C", "C", "C", "C", "C", "C", "Mo", "Mo", "Mo", "Mo", "Mo", "Mo", "Mo", "Mo", "Mo", "Mo", "Mo", "Mo", "C", "C", "C", "C", "C", "C", "Mo", "Mo", "Mo", "Mo", "Mo", "Mo", "Mo", "Mo", "Mo", "Mo", "Mo", "Mo", "C", "C", "C", "C", "C", "C", "Mo", "Mo", "Mo", "Mo", "Mo", "Mo", "Mo", "Mo", "Mo", "Mo", "Mo", "Mo", "C", "C", "C", "C", "C", "C", "Mo", "Mo", "Mo", "Mo", "Mo", "Mo", "Mo", "Mo", "Mo", "Mo", "Mo", "Mo", "C", "C", "C", "C", "C", "C", "Mo", "Mo", "Mo", "Mo", "Mo", "Mo", "Mo", "Mo", "Mo", "Mo", "Mo", "Mo", "C", "C", "C", "C", "C", "C", "Mo", "Mo", "Mo", "Mo", "Mo", "Mo", "La", "La", "La", "La", "La", "La", "La", "La", "La", "La", "La", "La", "La", "La", "La", "La", "La", "La", "La", "La", "La", "La", "La", "La", "La", "La", "La", "La", "La", "La", "La", "La", "La", "La", "La", "La", "La", "La", "La", "La"], "positions_angstrom": [[-6.094, -8.302, 5.5], [-6.094, -2.262, 5.5], [-6.094, -14.342, 5.5], [-6.236, -11.321, 5.655], [-6.236, -5.281, 5.655], [-6.236, -17.361, 5.655], [-1.283, -11.378, 5.688], [-1.283, -5.338, 5.688], [-1.283, -17.418, 5.688], [-4.729, -9.807, 5.515], [-4.729, -3.767, 5.515], [-4.729, -15.847, 5.515], [-3.352, -11.323, 6.053], [-3.352, -5.283, 6.053], [-3.352, -17.363, 6.053], [-3.399, -8.304, 6.266], [-3.399, -2.264, 6.266], [-3.399, -14.344, 6.266], [-1.224, -9.769, 7.119], [-1.224, -3.729, 7.119], [-1.224, -15.809, 7.119], [-1.192, -6.74, 7.238], [-1.192, -0.7, 7.238], [-1.192, -12.78, 7.238], [-4.725, -6.781, 5.513], [-4.725, -0.741, 5.513], [-4.725, -12.821, 5.513], [-6.771, -8.296, 7.381], [-6.771, -2.256, 7.381], [-6.771, -14.335, 7.381], [-5.303, -6.77, 7.677], [-5.303, -0.73, 7.677], [-5.303, -12.81, 7.677], [-5.309, -9.838, 7.677], [-5.309, -3.798, 7.677], [-5.309, -15.878, 7.677], [-3.107, -8.266, 8.815], [-3.107, -2.226, 8.815], [-3.107, -14.306, 8.815], [-3.076, -11.364, 8.804], [-3.076, -5.324, 8.804], [-3.076, -17.404, 8.804], [-5.149, -11.341, 9.147], [-5.149, -5.301, 9.147], [-5.149, -17.381, 9.147], [-1.639, -9.799, 9.147], [-1.639, -3.759, 9.147], [-1.639, -15.839, 9.147], [-0.207, -11.344, 9.407], [-0.207, -5.304, 9.407], [-0.207, -17.384, 9.407], [-0.174, -8.324, 9.443], [-0.174, -2.284, 9.443], [-0.174, -14.364, 9.443], [-5.008, -9.769, 10.593], [-5.022, -3.718, 10.543], [-5.019, -15.792, 10.555], [-4.974, -6.766, 10.63], [-4.976, -0.713, 10.615], [-4.977, -12.792, 10.634], [-0.066, -6.795, 10.864], [-0.063, -0.744, 10.852], [-0.067, -12.832, 10.865], [-3.54, -8.317, 10.938], [-3.546, -2.276, 10.897], [-3.538, -14.343, 10.907], [-2.141, -6.761, 11.217], [-2.145, -0.71, 11.171], [-2.139, -12.792, 11.239], [-2.076, -9.844, 11.227], [-2.077, -3.808, 11.201], [-2.079, -15.876, 11.213], [-6.929, -8.296, 12.324], [-6.934, -2.252, 12.282], [-6.932, -14.351, 12.315], [-6.922, -11.324, 12.332], [-6.936, -5.277, 12.307], [-6.95, -17.355, 12.298], [-0.466, -11.325, 14.407], [-0.479, -5.241, 14.402], [-0.483, -17.389, 14.502], [-5.464, -9.809, 12.645], [-5.481, -3.779, 12.583], [-5.474, -15.862, 12.607], [-4.035, -11.378, 12.872], [-4.045, -5.326, 12.805], [-4.017, -17.393, 12.774], [-3.997, -8.322, 12.991], [-3.984, -2.34, 12.917], [-4.019, -14.372, 12.932], [-1.84, -9.779, 13.913], [-1.819, -3.716, 13.834], [-1.854, -15.895, 13.868], [-1.839, -6.751, 14.026], [-1.835, -0.743, 13.898], [-1.821, -12.847, 13.994], [-3.879, -6.614, 14.457], [-3.856, -0.74, 14.294], [-3.87, -12.826, 14.445], [-0.449, -8.269, 14.404], [-0.48, -2.234, 14.431], [-0.465, -14.392, 14.423], [-5.968, -6.731, 14.462], [-5.93, -0.749, 14.322], [-5.968, -12.878, 14.463], [-6.088, -9.811, 14.591], [-6.091, -3.731, 14.527], [-6.063, -15.917, 14.554], [-3.743, -29.295, 16.355], [-3.881, -26.174, 16.519], [-3.744, -22.589, 16.193], [-3.847, -18.027, 16.567], [-3.775, -32.72, 16.344], [-7.392, -29.712, 16.995], [-7.558, -26.292, 16.999], [-7.363, -22.979, 16.995], [-7.485, -19.1, 16.803], [-7.548, -33.284, 16.96], [-5.529, -31.485, 19.841], [-5.534, -27.925, 19.871], [-5.506, -24.318, 19.872], [-5.385, -20.664, 19.555], [-5.554, -17.008, 19.854], [-2.074, -31.498, 19.827], [-2.074, -27.894, 19.922], [-2.138, -24.237, 19.837], [-2.056, -20.585, 19.804], [-2.052, -16.978, 19.875], [-3.804, -29.694, 22.336], [-3.804, -26.07, 22.336], [-3.804, -22.446, 22.336], [-3.804, -18.822, 22.336], [-3.804, -33.318, 22.336], [-7.314, -29.694, 22.336], [-7.314, -26.07, 22.336], [-7.314, -22.446, 22.336], [-7.314, -18.822, 22.336], [-7.314, -33.318, 22.336], [-5.559, -31.506, 24.952], [-5.559, -27.882, 24.952], [-5.559, -24.258, 24.952], [-5.559, -20.634, 24.952], [-5.559, -17.01, 24.952], [-2.049, -31.506, 24.952], [-2.049, -27.882, 24.952], [-2.049, -24.258, 24.952], [-2.049, -20.634, 24.952], [-2.049, -17.01, 24.952]]}, "work_of_adhesion_is_capped": "The calculated work to part is larger than the metal's own work of cohesion, so the work of adhesion is the latter. The work to part is the interface's, and a margin of under about 0.1 J/m² doesn't settle which would break first.", "notes_on_the_results": {"warnings": ["The interface on the other reconstruction lies within 0.1 J/m² of this one, which is too near to tell which would form. It has a height of 2.01 Å.", "The face's reconstructions come from short searches, so the film or the bare face may prefer yet another.", "To fit the cell, the film's area is reduced by over 5%. The metal's surface energy is that strained film's. The comparison with measurements used unstrained ones, so it doesn't test this one.", "The work to part, the contact angle and any cap on the work of adhesion are the strained film's too. A thick film or a drop would shed the strain, and its values would need a less strained cell.", "By PET-MAD's energies of known phases, these two would react, by 0.06 eV an atom. This is their contact before any new phase has grown."]}, "run_times": ["search of a film's placings with PET-MAD (148 atoms): 132 s on 16 vCPUs (AMD EPYC).", "r²SCAN+rVV10 relaxation of a slab, 5 runs (40 to 148 atoms): 135 to 1,542 s each on 16 vCPUs (AMD EPYC, Intel Xeon).", "r²SCAN+rVV10 single point of a bare slab, 2 runs (108 atoms): 73 to 128 s each on 16 vCPUs (Intel Xeon).", "r²SCAN+rVV10 single point of a bare film in the DFT code, 2 runs (40 atoms): 89 to 265 s each on 16 vCPUs (Intel Xeon).", "r²SCAN+rVV10 single point of a joined cell, 2 runs (148 atoms): 333 to 447 s each on 16 vCPUs (Intel Xeon).", "search of a film's placings with PET-MAD (148 atoms): 87 s on 16 vCPUs (Intel Xeon).", "r²SCAN+rVV10 relaxation of a joined cell (148 atoms): 4,626 s on 16 vCPUs (Intel Xeon).", "r²SCAN+rVV10 relaxation of a bare slab, 2 runs (108 atoms): 334 to 698 s each on 16 vCPUs (Intel Xeon).", "r²SCAN+rVV10 relaxation of a bare film in the DFT code, 2 runs (40 atoms): 898 to 1,910 s each on 16 vCPUs (Intel Xeon).", "r²SCAN+rVV10 relaxation of a metal's crystal and slab, 2 runs (8 atoms): 29 to 54 s each on 16 vCPUs (AMD EPYC, Intel Xeon)."]}